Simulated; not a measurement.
{"formula": "Sr4SbAsO", "space_group": "I4mm", "property": "point defect", "of": {"defect": "La on Sr's site", "site": ["Sr", "4b", 0, 0.5, 0.1608]}, "method": {"name": "r²SCAN+rVV10 supercell at one k-point, searched from several starting structures in PBEsol, corrected for its size, and set against HSE06's band edges", "program": "VASP 6.6.1, with our DFT code for the band edges and the permittivity, and pydefect 0.10.1 for the correction"}, "notes": ["Where La has a partly filled d or f shell, its levels are less sure, since r²SCAN misplaces such a shell.", "Only the nearest neighbours are listed, so longer bonds may be left out.", "The remaining notes are on the crystal's structure and ground state.", "The gap in r²SCAN+rVV10 is typically 20 to 30% too narrow, by our tests.", "With spin–orbit coupling a gap in r²SCAN+rVV10 is usually too narrow, so it needn't be nearer the real one than the gap without."], "caution": "Some of these results are doubtful; see the notes after them.", "structure": {"cell": {"a": 4.871, "c": 17.063}, "sites": [["Sr", "2a", 0, 0, 0], ["Sr", "2a", 0, 0, 0.3498], ["Sr", "4b", 0, 0.5, 0.1608], ["Sb", "2a", 0, 0, 0.8039], ["As", "2a", 0, 0, 0.5317], ["O", "2a", 0, 0, 0.1465]], "relaxed_in": "r²SCAN+rVV10", "starting_structure": "a calculated one, made by putting other elements into a structure from the Materials Project or the Crystallography Open Database and relaxing it with the learned potential PET-OMat"}, "values": {"host_band_gap_eV": 1.74, "stable_charges": [1, 0], "transition_levels": [{"charges": "+1/0", "above_valence_band_eV": 1.73, "below_conduction_band_eV": 0.01, "kind": "shallow donor"}], "formation_energy_with_fermi_level_at_valence_band_top_eV": {"+1": -1.24, "0": 0.49}, "formation_energy_with_fermi_level_in_mid_gap_eV": -0.37, "growth_for_these_energies": {"favours_the_defect": "most", "chemical_potentials_from_elements_at_0_K_eV": {"La": -0.14, "Sr": 0.0}, "in_equilibrium_with": ["elemental Sr", "solid Sr₄Sb₂O from the Materials Project", "solid LaAs from the Materials Project", "solid La₂O₃ from the Materials Project"]}}, "ground_state": {"method": "r²SCAN+rVV10", "program": "our DFT code", "energy_above_hull_meV_per_atom": 0, "magnetic_order": "none"}, "notes_on_the_results": {"notes": ["Charges from +1 to −1 were calculated, in a supercell of 56 atoms whose images lie 9.7 Å apart. There, at one mean-value k-point, away from Γ, VASP relaxed eleven defect structures with PBEsol, and then, with r²SCAN+rVV10, the best at each charge that the defect held. A relaxation stops, often at its first step in the second functional, once it is predicted to gain under 4 meV more in the first or 8 meV in the second, and that gain is counted. One that runs out of steps may have up to 50 meV left. The size correction (after Kumagai and Oba) uses a static permittivity of 14 to 21 by axis. Of three sites it is on the one that is lowest at a charge of +1, by 0.20 and 0.51 eV in PBEsol. Its other charges were started only there, and on another site its levels may differ.", "Aligned by the mean electrostatic potential, HSE06's valence-band top lies 0.21 eV below r²SCAN+rVV10's, and its conduction-band bottom 0.09 eV above r²SCAN+rVV10's, whose gap is 1.44 eV with the supercell's settings. These values leave out spin–orbit coupling, which narrows the ground state's gap by 0.13 eV. Unless it is said below, a deep level stays put while those edges move, so its depth changes by that edge's shift.", "The level (+1/0) is shallow: no deeper state of its electron was found by a search that began in PBEsol, and a hydrogen-like model with a calculated band mass of 0.28 free-electron masses binds it by roughly 0.011 eV.", "At a charge of +1, it has 2 O at 2.35 Å, 2 As at 3.17 Å and 2 Sb at 3.45 Å, where Sr had 2 O at 2.45 Å, 2 As at 3.28 Å and 2 Sb at 3.45 Å.", "With the Fermi level at the valence-band top, the formation energy is 3.08 eV at a charge of −1. By these runs that charge is never stable, and in a larger cell the defect may not keep it.", "O₂ is taken as no richer than at 1000 K and 1 bar, and all else is at 0 K. With the Fermi level less than 1.24 eV above the valence-band top its energy is below zero, so it would form until it had pushed the Fermi level back."], "on_the_method": {"known_error": "Twenty donors' levels were 0.15 eV from measured ones on average, but the seven deeper than 0.1 eV were 0.4 off and the worst 1.4; formation energies were 0.5 eV off for Schottky and Frenkel pairs, nearly all in halides, and a like calculation of neutral oxygen vacancies was 0.8 eV off."}}, "run_times": {"this_property": ["Our DFT code, r²SCAN single point, 2 runs (7 atoms): 9 s (75 k-points) and 14 s (243 k-points) on 4 vCPUs (AMD EPYC).", "Our DFT code, r²SCAN single point with band energies, 6 runs (7 atoms, 75 k-points): from 7 s (bands at 6 k-points) to 19 s (bands at 50 k-points) on 4 vCPUs (AMD EPYC), summing to 62 s.", "Our DFT code, HSE06 single point (7 atoms, 72 k-points): 33 s on 16 vCPUs (AMD EPYC).", "Our DFT code, r²SCAN single point with band energies (7 atoms, 147 k-points, bands at 4 k-points): 13 s on 4 vCPUs (Intel Xeon).", "Our DFT code, r²SCAN DFPT Γ-point phonons, permittivity and Born charges with their ground state (7 atoms, 72 k-points, 576-point k-mesh for the density and further k-points of its own for the field's response): 1.9 min on 16 vCPUs (Intel Xeon).", "pydefect, finite-size charge corrections, 17 runs: 2 to 5 s each on 4 vCPUs, summing to 49 s.", "Its runs, timed or not, include those on the perfect crystal, and any on an element, but not those behind its hull of competing phases."]}}